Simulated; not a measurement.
{"formula": "Bi2Ge3Te6", "space_group": "R-3m", "property": "Seebeck coefficient against doping and temperature", "of": {"carriers": "holes"}, "method": {"name": "Boltzmann equation at a constant relaxation time, on HSE06's bands with spin–orbit coupling, as our own script fitted them to its levels and r²SCAN's", "program": "The DFT code and BoltzTraP2 26.3.1", "known_error": "In our tests on five undoped semimetals at 300 K, it had the wrong sign in two, and missed the measured coefficients by 8 to 79 μV/K, while it gave another, Fe₂VAl, a false gap of about 1 eV. In later tests with the DFT code on ScAs and WSi₂, whose bands overlap by over 1 eV, it had the right signs, and missed their small coefficients by up to 7 μV/K. In our tests on 16 doped crystals with gaps under 1 eV in r²SCAN, it missed 66 measured coefficients by 20 μV/K in the median, and nine in ten by under 70. Our checks add no k-points between the lines that a note describes, so a value can occasionally be off by several times what they show, above all where many bands cross near an edge, as in a supercell."}, "notes": ["Each mass is that of one parabolic band with as many holes and the same conductivity or Seebeck coefficient. Those are of the holes alone, and count the undoped crystal's own among them.", "The values without an axis are for grains of all orientations side by side.", "While one sign of carrier conducts, the coefficient depends on how the relaxation time changes with energy, and not on its length. The second set of values has scattering in proportion to the density of states, which in doped crystals missed measurements by more, nearly always falling short, and sometimes had the wrong sign.", "The highest power factor is sought among the dopings of 10¹⁷ to 10²¹ per cm³ that give the coefficient the carriers' own sign, and leave the Fermi level within 0.5 eV of the gap.", "Doping only moves the Fermi level in the static crystal's bands, which is crude at 10²¹ per cm³. Phonon drag and polarons are left out, and whether the crystal can be so doped or so heated isn't calculated.", "The remaining notes are on the crystal's structure and ground state.", "The ground state's two gaps alone don't show whether spin–orbit coupling has inverted the bands.", "Without spin–orbit coupling, the gap in r²SCAN+rVV10 of a compound of Pb, Bi or Po can be far wider than the real one, as it is in PbTe and Bi₂Te₃.", "With spin–orbit coupling a gap in r²SCAN+rVV10 is usually too narrow, unless the bands are inverted, so it needn't be nearer the real one than the gap without."], "caution": "Some of these results are doubtful; see the notes after them.", "structure": {"cell": {"a": 4.282, "c": 62.696}, "sites": [["Bi", "6c", 0, 0, 0.4475], ["Ge", "3a", 0, 0, 0], ["Ge", "6c", 0, 0, 0.2795], ["Te", "6c", 0, 0, 0.0803], ["Te", "6c", 0, 0, 0.191], ["Te", "6c", 0, 0, 0.3602]], "relaxed_in": "r²SCAN+rVV10", "starting_structure": "a guess, made by putting other elements into another crystal's structure, and relaxing or resizing it with learned potentials"}, "values": {"net_doping_per_cm3": [1e+18, 1e+19, 1e+20, 1e+21], "seebeck_coefficient_microvolt_per_K": {"300 K": [417, 282, 176, 40], "600 K": [184, 324, 249, 79], "900 K": [120, 166, 265, 115]}, "seebeck_coefficient_with_scattering_by_density_of_states_microvolt_per_K": {"300 K": [247, 88, 8, 10], "600 K": [-27, 97, 81, 21], "900 K": [-86, -67, 69, 39]}, "seebeck_coefficient_by_axis_microvolt_per_K": {"a": {"300 K": [397, 262, 165, 39], "600 K": [133, 292, 240, 76], "900 K": [73, 120, 251, 112]}, "c": {"300 K": [613, 430, 215, 43], "600 K": [498, 453, 277, 86], "900 K": [389, 388, 308, 123]}}, "conductivity_over_relaxation_time_1e18_per_ohm_m_s": {"300 K": [0.16, 1.4, 12, 72], "600 K": [0.86, 1.3, 8.8, 59], "900 K": [2.8, 3.0, 7.3, 49]}, "conductivity_over_relaxation_time_by_axis_1e18_per_ohm_m_s": {"a": {"300 K": [0.21, 1.8, 14, 78], "600 K": [1.1, 1.6, 10, 64], "900 K": [3.6, 3.7, 8.2, 53]}, "c": {"300 K": [0.044, 0.5, 7.5, 61], "600 K": [0.36, 0.76, 6.3, 49], "900 K": [1.2, 1.5, 5.4, 41]}}, "undoped_seebeck_coefficient_microvolt_per_K": {"300 K": 194, "600 K": 156, "900 K": 114}, "undoped_seebeck_coefficient_with_scattering_by_density_of_states_microvolt_per_K": {"300 K": 219, "600 K": -45, "900 K": -88}, "undoped_seebeck_coefficient_by_axis_microvolt_per_K": {"a": {"300 K": 164, "600 K": 103, "900 K": 68}, "c": {"300 K": 613, "600 K": 501, "900 K": 389}}, "undoped_conductivity_over_relaxation_time_1e18_per_ohm_m_s": {"300 K": 0.038, "600 K": 0.84, "900 K": 2.8}, "undoped_conductivity_over_relaxation_time_by_axis_1e18_per_ohm_m_s": {"a": {"300 K": 0.053, "600 K": 1.1, "900 K": 3.6}, "c": {"300 K": 0.0079, "600 K": 0.33, "900 K": 1.2}}, "undoped_carriers_of_each_sign_per_cm3": {"300 K": 1.6e+17, "600 K": 5.2e+18, "900 K": 2.2e+19}, "fermi_level_below_the_valence_band_top_eV": {"300 K": [-0.04, 0.03, 0.11, 0.24], "600 K": [-0.11, -0.07, 0.05, 0.22], "900 K": [-0.15, -0.13, -0.02, 0.19]}, "conductivity_mass_in_electron_masses": {"300 K": [0.19, 0.21, 0.24, 0.39], "600 K": [0.3, 0.3, 0.32, 0.48], "900 K": [0.41, 0.41, 0.43, 0.58]}, "seebeck_mass_in_electron_masses": {"300 K": [0.63, 0.88, 1.7, 1.3], "600 K": [1.5, 1.5, 1.6, 1.4], "900 K": [1.5, 1.5, 1.5, 1.4]}, "highest_power_factor_over_relaxation_time_1e10_W_per_m_K2_s": {"300 K": 40, "600 K": 67, "900 K": 80}, "doping_at_that_power_factor_per_cm3": {"300 K": 2e+20, "600 K": 3e+20, "900 K": 4e+20}, "seebeck_coefficient_at_that_power_factor_microvolt_per_K": {"300 K": 134, "600 K": 172, "900 K": 177}, "gap_of_these_bands_eV": 0.19}, "ground_state": {"method": "r²SCAN+rVV10", "program": "dft", "energy_above_hull_meV_per_atom": 43, "magnetic_order": "none"}, "notes_on_the_results": {"notes": ["The bands are r²SCAN's, corrected by a fit to HSE06's own levels at 34 k-points. Near the edges the fit misses a point that is left out of it by about 6 meV, on average.", "The bands have a gap of 0.19 eV, against a gap of 0.07 eV in r²SCAN with spin–orbit coupling. HSE06 was made self-consistent on a thin k-mesh, which can widen a narrow gap by about 0.05 eV.", "The sums count the calculated bands' states within 1.2 eV of the band edges, with BoltzTraP2's limit on the Fermi function's argument (fd._FD_XMAX) set to 60. For the second set, our script finds the mean squared velocity at each energy in bins of 0.005 meV, on up to eight randomly shifted k-meshes.", "BoltzTraP2 interpolated the bands from 1,904 k-points that symmetry leaves distinct, and misses further points near the edges by about 1 meV. The crystal's lattice planes lie up to 20.9 Å apart, so each k-point near a band edge was put on a line of 16 across the zone, at right angles to those planes. As a check, the sums were repeated with lines of half as many, and with a Fourier series that is smoother from one line to the next, and on a coarser mesh of the interpolated bands, each time with other random shifts. That changes the given tables of Seebeck coefficients and conductivities by 4% or less, with a coefficient's size taken as at least 86 μV/K and at most 500.", "The undoped crystal's own electrons and holes change the coefficient by 10 μV/K or more up to 10¹⁸ per cm³ at 300 K, up to 10¹⁹ at 600 K and up to 10²⁰ at 900 K, and the second set's often at heavier doping and lower temperature too. Those values hang on the gap, and on giving electrons and holes the same relaxation time.", "The undoped values hang on the gap, and the coefficient above all on the assumption that electrons and holes have the same relaxation time. At 600 and 900 K the two sets disagree even in its sign, so the bands alone don't settle it."]}, "run_times": {"this_property": ["r²SCAN single point, 2 runs (11 atoms): 11 s (49 k-points) and 14 s (169 k-points) on 4 vCPUs (AMD EPYC).", "r²SCAN single point with band energies (11 atoms, 100 k-points, bands at 49 k-points): 7 s on 16 vCPUs (AMD EPYC).", "r²SCAN single point with band energies (11 atoms, 100 k-points, bands at 28 k-points): 21 s on 4 vCPUs (AMD EPYC).", "r²SCAN+SOC single point with band energies, 7 runs (11 atoms, 64 k-points): from 13 s (bands at 4 k-points) to 33 s (bands at 55 k-points) on 16 vCPUs (AMD EPYC), summing to 3.1 min.", "Gaussian-process model of a hybrid's correction to the bands, 3 runs: 1 to 2 s each on 4 vCPUs (AMD EPYC), summing to 4 s.", "HSE06+SOC single point with band energies, 3 runs (11 atoms, 16 k-points, light settings): from 83 s (bands at 9 k-points) to 1.8 min (bands at 12 k-points) on 32 vCPUs (AMD EPYC), summing to 4.8 min.", "r²SCAN+SOC single point with band energies, 20 runs (11 atoms, 64 k-points): from 34 s to 3.7 min (both of those: bands at 85 k-points) on 16 vCPUs (Intel Xeon), summing to 30 min.", "BoltzTraP2, band interpolation and Boltzmann transport, 4 runs (11 atoms, 11 bands): from 57 s (960 irreducible k-points) to 2.2 min (1,904 irreducible k-points) on 4 vCPUs (AMD EPYC), summing to 6.9 min.", "Together these used 12 vCPU-hours."]}}